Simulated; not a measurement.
{"formula": "LiGaTe2", "space_group": "I-42d", "property": "the band gap in LAK, TASK, mTASK or HLE17, semilocal stand-ins for a hybrid", "method": {"name": "a meta-GGA made for gaps, starting from the crystal as relaxed in r²SCAN+rVV10", "program": "VASP 6.6.1", "settings": {"functional": "LAK"}, "run_in": "LAK", "in_general": "Each meta-GGA is self-consistent on the ground state's structure and magnetic order, without spin–orbit coupling. Against measured gaps, our mean signed errors for s–p semiconductors and for insulators over 4.5 eV were: TASK +0.1 and −0.5 eV, mTASK +0.4 and +0.5, LAK −0.2 and −2.4, HLE17 −0.3 and −1.7, and r²SCAN −0.6 and −2.5. All were low for oxides with empty d shells, and TASK averaged −0.7 in oxides and fluorides. VASP gives the levels, and our own scripts find the band edges. Any check in GPAW calls Libxc through a wrapper of our own for LAK and HLE17, and makes some of its PAW files afresh."}, "structure": {"cell": {"a": 6.335, "c": 11.754}, "sites": [["Li", "4a", 0, 0, 0], ["Ga", "4b", 0, 0, 0.5], ["Te", "8d", 0.2654, 0.25, 0.125]], "relaxed_in": "r²SCAN+rVV10", "starting_structure": "a calculated one from the Materials Project"}, "values": {"band_gap_in_LAK_in_eV": 2.22, "excess_of_the_least_direct_gap_over_the_band_gap_in_LAK_in_eV": 0.26}, "notes_on_the_results": {"notes": ["Band gap in LAK, by VASP, on the structure that r²SCAN+rVV10 gave: 2.22 eV, indirect, from Γ to the zone-boundary point k = (0, 0, 1). The least direct gap is 2.48 eV, at Γ. Here k is in the reciprocal axes of the conventional cell.", "Band gap in r²SCAN+rVV10 itself, by our DFT code in the ground state: 2.02 eV, indirect, from Γ to the zone-boundary point k = (0, 0, 1)."]}, "run_times": {"this_calculation": ["VASP, LAK ground state and band-edge search (8 atoms, 36 k-points): 92 s on 16 vCPUs (AMD EPYC)."]}}